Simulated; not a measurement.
{"formula": "Zn3Ga7", "space_group": "C2/m", "property": "Bader charges", "method": {"name": "r²SCAN, with Bader's analysis of the density", "program": "our DFT code", "known_error": "In our tests on over 100 crystals, our DFT code's and VASP's mean charges of an element differed by 0.01 e in the median, and by about 0.3 e at most, in perchlorates, where our DFT code's match a calculation with all the electrons."}, "notes": ["A Bader charge is not an oxidation state: in a salt it's usually smaller, and in an alloy it also counts how the atoms share the space.", "Our own script averages the atoms' charges, and gives any maximum of the density on a bond between two like atoms of a non-metal or metalloid to those atoms.", "Electrons between the atoms, as in an electride, count as an atom's unless the density has a maximum there."], "structure": {"cell": {"a": 14.97, "b": 4.026, "c": 5.647, "beta": 101.49}, "sites": [["Zn", "2a", 0, 0, 0], ["Zn", "4i", 0.2037, 0, 0.5992], ["Ga", "2c", 0, 0, 0.5], ["Ga", "4i", 0.201, 0, 0.1031], ["Ga", "4i", 0.3972, 0, 0.696], ["Ga", "4i", 0.4013, 0, 0.1996]], "relaxed_in": "r²SCAN", "starting_structure": "a calculated one from the Alexandria database"}, "values": {"mean_charges_e": {"Zn": 0.1, "Ga": -0.04}, "mean_basin_volumes_Å3": {"Zn": 15.2, "Ga": 17.3}}, "ground_state": {"method": "r²SCAN", "program": "our DFT code", "energy_above_hull_meV_per_atom": 124, "magnetic_order": "none"}, "run_times": {"this_property": ["Our DFT code, r²SCAN single point with Bader charges (10 atoms, 576 k-points): 14 s on 16 vCPUs (AMD EPYC)."]}}